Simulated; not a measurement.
{"formula": "TbMnO3", "space_group": "Pnma", "property": "infrared spectrum", "method": {"name": "r²SCAN+U (U = 1.7 eV on Mn), from the harmonic vibrations at Γ and the Born charges, with those charges from Berry phases, and with the electronic permittivity in HSE06", "program": "our DFT code", "known_error": "In our tests of r²SCAN on 200 measured infrared and Raman lines of 41 crystals, half of the frequencies were within 1.6% and nine in ten within 7%, soft ones worst, but no intensity was compared with a measurement; none of those tests used our PAW files with 4f in the core or was on a magnet."}, "notes": ["In our tests HSE06's electronic permittivity was 5% below the measured one in MnO, and 7 to 25% below PBEsol+U's in four oxides.", "By symmetry, the optical modes are 7Ag + 5B1g + 7B2g + 5B3g, seen in Raman spectra alone; 9B1u + 7B2u + 9B3u, seen in infrared spectra alone; and 8Au, seen in neither.", "Only a few kinds of bond are examined in naming a mode's motion, so it may also stretch others.", "The lines are at their harmonic, transverse frequencies. Stability away from Γ wasn't calculated. Intensities are areas, averaged over directions and for a mole of the formula as it's written. A relative one has the largest as 100, and is null where symmetry forbids the line. Brackets give the direction of the field that is absorbed. Only the main shares of the kinetic energy are given.", "The remaining notes are on the crystal's structure and ground state.", "Tb is calculated as trivalent, with its 4f electrons held in the core, so their moment and levels are left out. Its PAW file is pslibrary's, regenerated with an added f projector that was set by agreement with VASP.", "Tb's filled 4f level can really lie above the anions' bands, and narrow the gap greatly.", "In our tests on oxides, the gap in r²SCAN with a U missed measured ones by 0.5 eV on average, and was about as often too wide as too narrow.", "r²SCAN+U can choose the wrong magnetic order, or give one to a crystal that really has none."], "values": {"infrared_active_lines": 25, "strongest_line_cm-1": 372, "its_intensity_km_per_mol": 690, "total_intensity_km_per_mol": 4168, "highest_polar_longitudinal_frequency_cm-1": 703, "lines": [{"frequency_cm-1": 85, "symmetry": "Au", "relative_intensity": null, "raman_active": false, "kinetic_energy": "Tb 85%"}, {"frequency_cm-1": 100, "symmetry": "B3u (∥ a)", "relative_intensity": 0, "raman_active": false, "kinetic_energy": "Tb 78%, Mn 18%"}, {"frequency_cm-1": 114, "symmetry": "B2g", "relative_intensity": null, "raman_active": true, "kinetic_energy": "Tb 98%"}, {"frequency_cm-1": 114, "symmetry": "Ag", "relative_intensity": null, "raman_active": true, "kinetic_energy": "Tb 97%"}, {"frequency_cm-1": 120, "symmetry": "B1u (∥ c)", "relative_intensity": 0, "raman_active": false, "kinetic_energy": "Tb 76%, Mn 20%"}, {"frequency_cm-1": 135, "symmetry": "B3g", "relative_intensity": null, "raman_active": true, "kinetic_energy": "Tb 97%"}, {"frequency_cm-1": 140, "symmetry": "Ag", "relative_intensity": null, "raman_active": true, "kinetic_energy": "Tb 95%"}, {"frequency_cm-1": 156, "symmetry": "B1g", "relative_intensity": null, "raman_active": true, "kinetic_energy": "Tb 93%"}, {"frequency_cm-1": 166, "symmetry": "B2u (∥ b)", "relative_intensity": 20, "raman_active": false, "kinetic_energy": "Mn 39%, Tb 35%, O 26%"}, {"frequency_cm-1": 166, "symmetry": "B2g", "relative_intensity": null, "raman_active": true, "kinetic_energy": "Tb 98%"}, {"frequency_cm-1": 169, "symmetry": "Au", "relative_intensity": null, "raman_active": false, "kinetic_energy": "Mn 55%, O 44%"}, {"frequency_cm-1": 182, "symmetry": "B2u (∥ b)", "relative_intensity": 4, "raman_active": false, "kinetic_energy": "Mn 74%, O 26%"}, {"frequency_cm-1": 182, "symmetry": "B1u (∥ c)", "relative_intensity": 29, "raman_active": false, "kinetic_energy": "Tb 36%, Mn 34%, O 30%"}, {"frequency_cm-1": 201, "symmetry": "Au", "relative_intensity": null, "raman_active": false, "kinetic_energy": "Mn 80%"}, {"frequency_cm-1": 204, "symmetry": "B3u (∥ a)", "relative_intensity": 4, "raman_active": false, "kinetic_energy": "Mn 55%, Tb 37%"}, {"frequency_cm-1": 229, "symmetry": "B1u (∥ c)", "relative_intensity": 35, "raman_active": false, "kinetic_energy": "Mn 72%, O 15%", "motion": "stretches Mn–O"}, {"frequency_cm-1": 258, "symmetry": "B3u (∥ a)", "relative_intensity": 57, "raman_active": false, "kinetic_energy": "O 48%, Mn 47%"}, {"frequency_cm-1": 265, "symmetry": "Au", "relative_intensity": null, "raman_active": false, "kinetic_energy": "Mn 67%, O 32%"}, {"frequency_cm-1": 273, "symmetry": "B1g", "relative_intensity": null, "raman_active": true, "kinetic_energy": "O 97%"}, {"frequency_cm-1": 282, "symmetry": "B2u (∥ b)", "relative_intensity": 0, "raman_active": false, "kinetic_energy": "Mn 64%, O 36%", "motion": "stretches Mn–O"}, {"frequency_cm-1": 284, "symmetry": "B3u (∥ a)", "relative_intensity": 0, "raman_active": false, "kinetic_energy": "Mn 45%, O 42%"}, {"frequency_cm-1": 285, "symmetry": "Ag", "relative_intensity": null, "raman_active": true, "kinetic_energy": "O 95%"}, {"frequency_cm-1": 310, "symmetry": "B1u (∥ c)", "relative_intensity": 3, "raman_active": false, "kinetic_energy": "O 54%, Mn 37%"}, {"frequency_cm-1": 318, "symmetry": "B2g", "relative_intensity": null, "raman_active": true, "kinetic_energy": "O 98%"}, {"frequency_cm-1": 321, "symmetry": "Ag", "relative_intensity": null, "raman_active": true, "kinetic_energy": "O 99%"}, {"frequency_cm-1": 323, "symmetry": "Au", "relative_intensity": null, "raman_active": false, "kinetic_energy": "O 68%, Mn 32%"}, {"frequency_cm-1": 326, "symmetry": "B3g", "relative_intensity": null, "raman_active": true, "kinetic_energy": "O 98%"}, {"frequency_cm-1": 329, "symmetry": "B1u (∥ c)", "relative_intensity": 13, "raman_active": false, "kinetic_energy": "O 94%"}, {"frequency_cm-1": 330, "symmetry": "B3u (∥ a)", "relative_intensity": 7, "raman_active": false, "kinetic_energy": "O 88%"}, {"frequency_cm-1": 337, "symmetry": "B2u (∥ b)", "relative_intensity": 4, "raman_active": false, "kinetic_energy": "O 56%, Mn 41%"}, {"frequency_cm-1": 337, "symmetry": "B2g", "relative_intensity": null, "raman_active": true, "kinetic_energy": "O 99%"}, {"frequency_cm-1": 341, "symmetry": "B1g", "relative_intensity": null, "raman_active": true, "kinetic_energy": "O 97%"}, {"frequency_cm-1": 359, "symmetry": "B3g", "relative_intensity": null, "raman_active": true, "kinetic_energy": "O 99%", "motion": "stretches Mn–O"}, {"frequency_cm-1": 360, "symmetry": "B3u (∥ a)", "relative_intensity": 65, "raman_active": false, "kinetic_energy": "O 52%, Mn 47%"}, {"frequency_cm-1": 372, "symmetry": "B2u (∥ b)", "relative_intensity": 100, "raman_active": false, "kinetic_energy": "O 74%, Mn 25%"}, {"frequency_cm-1": 382, "symmetry": "Ag", "relative_intensity": null, "raman_active": true, "kinetic_energy": "O 98%"}, {"frequency_cm-1": 391, "symmetry": "Au", "relative_intensity": null, "raman_active": false, "kinetic_energy": "O 86%"}, {"frequency_cm-1": 407, "symmetry": "B1u (∥ c)", "relative_intensity": 30, "raman_active": false, "kinetic_energy": "Mn 74%, O 24%", "motion": "stretches Mn–O"}, {"frequency_cm-1": 448, "symmetry": "B3g", "relative_intensity": null, "raman_active": true, "kinetic_energy": "O 100%"}, {"frequency_cm-1": 462, "symmetry": "B1g", "relative_intensity": null, "raman_active": true, "kinetic_energy": "O 100%", "motion": "stretches Mn–O"}, {"frequency_cm-1": 466, "symmetry": "B2g", "relative_intensity": null, "raman_active": true, "kinetic_energy": "O 99%"}, {"frequency_cm-1": 469, "symmetry": "B1u (∥ c)", "relative_intensity": 67, "raman_active": false, "kinetic_energy": "O 86%"}, {"frequency_cm-1": 481, "symmetry": "Ag", "relative_intensity": null, "raman_active": true, "kinetic_energy": "O 100%", "motion": "stretches Mn–O"}, {"frequency_cm-1": 501, "symmetry": "B3u (∥ a)", "relative_intensity": 0, "raman_active": false, "kinetic_energy": "O 96%"}, {"frequency_cm-1": 506, "symmetry": "Ag", "relative_intensity": null, "raman_active": true, "kinetic_energy": "O 100%"}, {"frequency_cm-1": 521, "symmetry": "B3u (∥ a)", "relative_intensity": 23, "raman_active": false, "kinetic_energy": "O 67%, Mn 32%", "motion": "stretches Mn–O"}, {"frequency_cm-1": 525, "symmetry": "B1u (∥ c)", "relative_intensity": 2, "raman_active": false, "kinetic_energy": "O 98%"}, {"frequency_cm-1": 528, "symmetry": "B2g", "relative_intensity": null, "raman_active": true, "kinetic_energy": "O 100%"}, {"frequency_cm-1": 533, "symmetry": "B2u (∥ b)", "relative_intensity": 0, "raman_active": false, "kinetic_energy": "O 76%, Mn 24%", "motion": "stretches Mn–O"}, {"frequency_cm-1": 538, "symmetry": "Au", "relative_intensity": null, "raman_active": false, "kinetic_energy": "O 71%, Mn 29%", "motion": "stretches Mn–O"}, {"frequency_cm-1": 567, "symmetry": "B1u (∥ c)", "relative_intensity": 50, "raman_active": false, "kinetic_energy": "O 76%, Mn 23%", "motion": "stretches Mn–O"}, {"frequency_cm-1": 571, "symmetry": "B3u (∥ a)", "relative_intensity": 17, "raman_active": false, "kinetic_energy": "O 77%, Mn 23%", "motion": "stretches Mn–O"}, {"frequency_cm-1": 572, "symmetry": "Au", "relative_intensity": null, "raman_active": false, "kinetic_energy": "O 87%", "motion": "stretches Mn–O"}, {"frequency_cm-1": 579, "symmetry": "B2u (∥ b)", "relative_intensity": 72, "raman_active": false, "kinetic_energy": "O 89%", "motion": "stretches Mn–O"}, {"frequency_cm-1": 581, "symmetry": "B2g", "relative_intensity": null, "raman_active": true, "kinetic_energy": "O 100%", "motion": "stretches Mn–O"}, {"frequency_cm-1": 594, "symmetry": "B3g", "relative_intensity": null, "raman_active": true, "kinetic_energy": "O 100%", "motion": "stretches Mn–O"}, {"frequency_cm-1": 624, "symmetry": "B1g", "relative_intensity": null, "raman_active": true, "kinetic_energy": "O 98%", "motion": "stretches Mn–O"}]}, "structure": {"cell": {"a": 5.844, "b": 7.405, "c": 5.286}, "sites": [["Tb", "4c", 0.0831, 0.25, 0.4817], ["Mn", "4a", 0, 0, 0], ["O", "4c", 0.4632, 0.25, 0.6119], ["O", "8d", 0.1743, 0.5534, 0.7029]], "relaxed_in": "r²SCAN+U (U = 1.7 eV on Mn)", "starting_structure": "a measured one from the Crystallography Open Database"}, "ground_state": {"method": "r²SCAN+U", "program": "our DFT code", "energy_above_hull_meV_per_atom": 0, "magnetic_order_without_4f_moments": "ferromagnetic"}, "notes_on_the_results": {"notes": ["The Born charges, as means over directions and each element's atoms, are 3.86 for Tb, 3.31 for Mn and −2.39 for O. A line's dipole needn't follow from the mean Born charges, since their principal values run from −3.13 to −1.81 for O.", "The remaining notes are on the crystal's structure and ground state.", "The gap depends on the magnetic order: on the k-points of the final runs in r²SCAN+U, an order with opposed spins at +4.1 meV per Mn has a gap about 0.9 eV wider than the given order's."]}, "run_times": {"this_property": ["Our DFT code, r²SCAN+U finite-difference Γ-point phonons with their ground state (20 atoms, 160 k-points, spin-polarised): 15 min on 16 vCPUs (AMD EPYC).", "Our DFT code, r²SCAN+U single point with Berry-phase polarisation, 18 runs (20 atoms, 245 k-points, spin-polarised): 16 s to 2.2 min each on 16 vCPUs (AMD EPYC), summing to 17 min.", "Our DFT code, HSE06 single point (20 atoms, 36 k-points, spin-polarised): 3.1 min on 16 vCPUs (AMD EPYC).", "Our DFT code, HSE06 DFPT permittivity and Born charges with their ground state (20 atoms, 36 k-points, 144-point k-mesh for the field's response in a reduced basis, 12-point k-mesh for the exact exchange in that response, spin-polarised): 74 min on 32 vCPUs (AMD EPYC).", "Together these used 49 vCPU-hours."]}}